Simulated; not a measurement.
{"formula": "SrSiP2", "space_group": "I-42d", "property": "band gap", "method": {"name": "HSE06, without phonons or spin–orbit coupling, but for the values that name the coupling", "program": "dft", "known_error": "In our tests on 150 semiconductors to which it gave 1 to 4 eV, HSE06 missed the measured gap by 0.3 eV on average, and was up to about 1 eV too narrow in ionic ones."}, "structure": {"cell": {"a": 6.85, "c": 7.84}, "sites": [["Sr", "4a", 0, 0, 0], ["Si", "4b", 0, 0, 0.5], ["P", "8d", 0.3424, 0.25, 0.125]], "relaxed_in": "r²SCAN", "starting_structure": "a calculated one from the Alexandria database"}, "values": {"band_gap_eV": 1.92, "gap_type": "direct", "valence_top_at": "Γ", "conduction_bottom_at": "Γ", "least_direct_gap_eV": 1.92, "band_gap_with_spin_orbit_eV": 1.91}, "ground_state": {"method": "r²SCAN", "program": "dft", "energy_above_hull_meV_per_atom": 15, "band_gap_eV": 1.51, "magnetic_order": "none"}, "notes_on_the_results": {"notes": ["The gap with spin–orbit coupling is HSE06's, less the 0.01 eV that the coupling takes from the gap in r²SCAN on this structure.", "The remaining notes are on the crystal's structure and ground state.", "The crystal lies 15 meV per atom above another structure of this formula, one from Alexandria in space group C2/c."]}, "run_times": {"this_property": ["HSE06 single point with band energies (8 atoms, 75 k-points, bands at 5 k-points): 18 s on 16 vCPUs (AMD EPYC).", "r²SCAN+SOC single point with band energies (8 atoms, 75 k-points, with a search for the band edges over many further k-points): 14 s on 16 vCPUs (AMD EPYC).", "Together these used 8.5 vCPU-minutes.", "Of these, the runs added for a study of the band edges with spin–orbit coupling (methods run: r²SCAN+SOC) used 3.7 vCPU-minutes.", "A calculation may also rest on runs that weren't added for it."]}}